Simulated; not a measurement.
{"formula": "CaLaCrVO6", "space_group": "Pc", "property": "band gap and magnetic moments under pressure", "method": {"name": "r²SCAN+U (U = 1 eV on Cr and 1 eV on V), from cells of slightly less and more volume with the shape and atoms relaxed, at 0 K", "program": "dft", "known_error": "In our tests of r²SCAN on nine mostly stiff crystals without moments, the gap's dE/d ln V was on average 1.0 eV from the measured one and its dE/dP 7 meV per GPa, though a soft crystal's error per GPa can be many times that, and those tests say nothing of a magnet's slopes."}, "notes": ["The remaining notes are on the crystal's structure and ground state.", "In our tests on oxides, the gap in r²SCAN with a U missed measured ones by 0.5 eV on average, and was about as often too wide as too narrow.", "r²SCAN+U can choose the wrong magnetic order, or give one to a crystal that really has none."], "caution": "Some of these results are doubtful; see the notes after them.", "values": {"gap_slope_with_pressure_meV_per_GPa": -4.0, "gap_slope_with_log_volume_eV": 0.75, "least_direct_gap_slope_with_log_volume_eV": 0.91, "log_moment_slope_with_log_volume": 0.34, "hydrostatic_bulk_modulus_GPa": 190}, "structure": {"cell": {"a": 5.395, "b": 5.42, "c": 9.405, "beta": 124.64}, "sites": [["Ca", "2a", 0, 0.2127, 0], ["La", "2a", 0.4889, 0.2733, 0.4976], ["Cr", "2a", 0.7423, 0.2515, 0.2482], ["V", "2a", 0.2444, 0.2508, 0.7501], ["O", "2a", 0.0008, 0.4578, 0.7841], ["O", "2a", 0.0584, 0.0314, 0.2838], ["O", "2a", 0.4154, 0.4656, 0.2091], ["O", "2a", 0.4851, 0.0351, 0.72], ["O", "2a", 0.5637, 0.2613, 0.9982], ["O", "2a", 0.9312, 0.2325, 0.5005]], "relaxed_in": "r²SCAN+U (U = 1 eV on Cr and 1 eV on V)", "starting_structure": "a calculated one from the Materials Project"}, "ground_state": {"method": "r²SCAN+U", "program": "dft", "energy_above_hull_meV_per_atom": 11, "band_gap_eV": 1.2, "magnetic_order": "antiferromagnetic"}, "notes_on_the_results": {"notes": ["With 2% less and more volume (steps of 0.02 in ln V), and the shape and atoms relaxed, in the same magnetic order, the pressure changes by +3.97 and −3.63 GPa, which is a bulk modulus of 190 GPa. Each 1% of volume changes a by 0.27%, b by 0.38% and c by 0.32%, and the angles too.", "The r²SCAN+U gap changes by −17 meV when squeezed and by +14 meV when stretched, so dE/d ln V is 0.75 eV and dE/dP is −4.0 meV per GPa.", "The least direct gap changes by −18 meV when squeezed and by +19 meV when stretched, so its dE/d ln V is 0.91 eV and its dE/dP is −4.8 meV per GPa.", "The integral of the spin density's size, which is 0.41 μB per atom, changes by −0.67% when squeezed and by +0.69% when stretched, so d ln m/d ln V is 0.34.", "A slope of under 1 eV in the volume is within the method's error, so even its sign is unsure."]}, "run_times": {"this_property": ["r²SCAN+U relaxation in a fixed cell, 7 runs (40 atoms, 100 k-points, spin-polarised): from 2.0 min (2 steps) to 5.5 min (6 steps) on 16 vCPUs (AMD EPYC), summing to 28 min.", "r²SCAN+U single point with band energies, 3 runs (40 atoms, 100 k-points, bands at 53 k-points, spin-polarised): 2.1 to 2.5 min each on 16 vCPUs (AMD EPYC), summing to 7.0 min.", "Together these used 9.3 vCPU-hours."]}}